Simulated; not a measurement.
{"formula": "SrBi2O6", "space_group": "P-31m", "property": "Seebeck coefficient against doping and temperature", "of": {"carriers": "holes"}, "method": {"name": "Boltzmann equation at a constant relaxation time, on r²SCAN's bands with spin–orbit coupling", "program": "The DFT code and BoltzTraP2 26.3.1"}, "notes": ["BoltzTraP2 interpolated the bands from 65 k-points that symmetry leaves distinct, and misses further points near the edges by about 3 meV.", "Each mass is that of one parabolic band with as many holes and the same conductivity or Seebeck coefficient.", "The values without an axis are for grains of all orientations side by side.", "While one sign of carrier conducts, the coefficient depends on how the relaxation time changes with energy, and not on its length. The second set of values has scattering in proportion to the density of states, which in doped crystals missed measurements by more, nearly always falling short, and sometimes had the wrong sign.", "Doping only moves the Fermi level in the static crystal's bands, which is crude at 10²¹ per cm³. Phonon drag and polarons are left out, and whether the crystal can be so doped or so heated isn't calculated.", "The remaining notes are on the crystal's structure and ground state.", "The gap in r²SCAN is typically 20 to 30% too narrow, by our tests."], "caution": "Some of these results are doubtful; see the notes after them.", "structure": {"cell": {"a": 5.571, "c": 5.369}, "sites": [["Sr", "1a", 0, 0, 0], ["Bi", "2d", "1/3", "2/3", 0.5], ["O", "6k", 0.3706, 0, 0.2831]], "relaxed_in": "r²SCAN", "starting_structure": "a measured one from the Crystallography Open Database"}, "values": {"net_doping_per_cm3": [1e+18, 1e+19, 1e+20, 1e+21], "seebeck_coefficient_microvolt_per_K": {"300 K": [768, 570, 372, 181], "600 K": [844, 646, 448, 252], "900 K": [891, 693, 495, 298]}, "seebeck_coefficient_with_scattering_by_density_of_states_microvolt_per_K": {"300 K": [710, 512, 314, 124], "600 K": [795, 597, 399, 204], "900 K": [790, 654, 456, 261]}, "seebeck_coefficient_by_axis_microvolt_per_K": {"a": {"300 K": [769, 571, 374, 186], "600 K": [863, 665, 467, 273], "900 K": [916, 719, 520, 324]}, "c": {"300 K": [768, 569, 371, 178], "600 K": [832, 633, 435, 237], "900 K": [871, 673, 475, 277]}}, "conductivity_over_relaxation_time_1e18_per_ohm_m_s": {"300 K": [0.0053, 0.053, 0.52, 4.9], "600 K": [0.0034, 0.034, 0.34, 3.2], "900 K": [0.0025, 0.025, 0.25, 2.4]}, "conductivity_over_relaxation_time_by_axis_1e18_per_ohm_m_s": {"a": {"300 K": [0.0029, 0.029, 0.29, 2.6], "600 K": [0.002, 0.02, 0.2, 1.9], "900 K": [0.0016, 0.016, 0.16, 1.6]}, "c": {"300 K": [0.01, 0.1, 1.0, 9.3], "600 K": [0.0061, 0.061, 0.61, 5.7], "900 K": [0.0042, 0.042, 0.41, 3.9]}}, "fermi_level_below_the_valence_band_top_eV": {"300 K": [-0.17, -0.11, -0.05, 0.02], "600 K": [-0.41, -0.29, -0.17, -0.04], "900 K": [-0.66, -0.48, -0.3, -0.12]}, "conductivity_mass_in_electron_masses": {"300 K": [5.3, 5.4, 5.4, 5.8], "600 K": [8.3, 8.3, 8.4, 8.9], "900 K": [11, 11, 11, 12]}, "seebeck_mass_in_electron_masses": {"300 K": [8.4, 8.4, 8.4, 8.1], "600 K": [7.6, 7.6, 7.5, 7.4], "900 K": [7.3, 7.3, 7.3, 7.2]}, "highest_power_factor_over_relaxation_time_1e10_W_per_m_K2_s": {"300 K": 16, "600 K": 20, "900 K": 21}, "doping_at_that_power_factor_per_cm3": {"300 K": 1e+21, "600 K": 1e+21, "900 K": 1e+21}, "seebeck_coefficient_at_that_power_factor_microvolt_per_K": {"300 K": 181, "600 K": 252, "900 K": 298}, "gap_of_these_bands_eV": 1.81}, "ground_state": {"method": "r²SCAN", "program": "dft", "energy_above_hull_meV_per_atom": 21, "magnetic_order": "none"}, "notes_on_the_results": {"notes": ["The holes are so heavy that they may hop rather than move in bands, which the calculation assumes.", "The bands have a gap of 1.81 eV, against a gap of 1.77 eV without spin–orbit coupling.", "Within 0.3 eV of their top, the valence bands have maxima at a point near k = (0.33, 0.33, 0.24) (2 valleys), at a point near k = (0.29, −0.14, 0.03) (6 valleys, 0.14 eV lower), at A (one valley, 0.16 eV lower), at a point near k = (0.67, −0.33, 0.15) (2 valleys, 0.17 eV lower) and further off at other points. Here k is in the reciprocal axes of the conventional cell. Valleys with a barrier of under 15 meV between them count as one.", "At 900 K and light doping, the undoped crystal's own electrons and holes shrink the second set's values, which then hang on the gap.", "The highest power factor is sought among the dopings of 10¹⁷ to 10²¹ per cm³ that give the coefficient the carriers' own sign, and leave the Fermi level within 0.5 eV of the gap. At 300, 600 and 900 K it is still rising at one of those limits.", "The remaining notes are on the crystal's structure and ground state.", "Learned potentials relaxed some other structures of this formula and put them higher, and DFT didn't calculate them, so one may still be lower."], "on_the_method": {"known_error": "In our only tests with gaps over 1 eV in r²SCAN, on three oxides and TiCoSb, whose gaps reach 2.2 eV, it fell short of all 14 measured coefficients, typically by a third."}}, "run_times": {"this_property": ["r²SCAN+SOC single point with band energies, 2 runs (9 atoms, 80 k-points): 6 s (bands at 44 k-points) and 10 s (bands at 55 k-points) on 16 vCPUs (AMD EPYC).", "r²SCAN+SOC single point with band energies (9 atoms, 80 k-points, bands at 6 k-points): 12 s on 4 vCPUs (AMD EPYC).", "BoltzTraP2, band interpolation and Boltzmann transport (9 atoms, 11 bands, 65 irreducible k-points): 9 s on 4 vCPUs (AMD EPYC).", "BoltzTraP2, band interpolation and search for valleys (9 atoms, 11 bands, 65 irreducible k-points): 4 s on 4 vCPUs (AMD EPYC).", "Together these used 5.9 vCPU-minutes."]}}